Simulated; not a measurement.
{"formula": "CdIn2O4", "space_group": "Fd-3m", "property": "the gap in a hybrid that is tuned to an exact condition in this crystal", "method": {"name": "an optimally tuned hybrid, starting from the crystal as relaxed in r²SCAN", "program": "Our DFT code; Quantum ESPRESSO 7.5 and the patched development version 8.0dev_s227 for the tuning; Wannier90 4.0.3", "run_in": "an optimally tuned hybrid with spin–orbit coupling", "in_general": "It is a PBE-based variant of Wing et al.'s hybrid (arXiv:2012.03278). Exact exchange has a share 1/ε∞ at long range. At short range it is tuned until removing an electron from a valence Wannier function costs its level's depth. Elements beyond Ni bring spin–orbit coupling. On 16 simple solids' measured cells, ours missed measured gaps by 0.13 eV on average, 0.4 at worst, allowing for omitted zero-point motion. Quantum ESPRESSO gives the energies, Wannier90 the function, pydefect the images' term and our DFT code the bands. Our own scripts find the share and the function's level and spread, and take spin–orbit coupling and off-mesh edges from a simpler hybrid.", "caveats": ["With r²SCAN's permittivity in place of a hybrid's, this version's gaps lay 0.1 eV under the published method's on average in 16 solids, and 0.3 eV under at most.", "It is calculated as a normal spinel, with all the Cd on the tetrahedral sites. Real samples can be partly inverted."]}, "notes": ["The crystal as relaxed in r²SCAN was calculated, with no atom moved, in a hybrid based on PBE whose share of exact exchange changes smoothly with the distance between electrons, from one value to another, and is half-way at 1.3 Å. That distance, set by a range parameter of 0.2 per bohr, is held fixed. Quantum ESPRESSO and Wannier90 tuned the share, and our DFT code gave the bands.", "The share at short range was tuned on a Wannier function of the topmost isolated valence bands (12 per formula unit), the one whose mean level was highest in a first trial. Its centre is at O, and its spread is 1.69 Å²."], "values": {"band_gap_by_the_optimally_tuned_hybrid_in_eV": 2.98, "excess_of_the_least_direct_gap_over_the_band_gap_by_the_optimally_tuned_hybrid_in_eV": 0.08, "tuned_share_of_exact_exchange_at_short_range_in_%": 22.1, "spread_of_the_Wannier_function_that_it's_tuned_on_in_Å²": 1.69}, "structure": {"origin_choice": 2, "cell": {"a": 9.201}, "sites": [["Cd", "8a", 0.125, 0.125, 0.125], ["In", "16d", 0.5, 0.5, 0.5], ["O", "32e", 0.2631, 0.2631, 0.2631]], "relaxed_in": "r²SCAN", "starting_structure": "a measured one from the Crystallography Open Database"}, "notes_on_the_results": {"notes": ["At long range the share is 22.9%, the inverse of the electronic permittivity, which by perturbation theory in r²SCAN is 4.38.", "In exact theory, taking an electron out of the highest filled level costs just that level's depth. A solid's bands are too spread out to show whether a hybrid obeys this, so it is asked of the function. In a cell of 56 atoms, with 0.51 eV added for the hole's periodic images, taking the electron out cost 0.12 eV more than the depth at a share of 19%, and 0.26 eV less than the depth at a share of 29%. A straight line through those gives the tuned share, 22.1%. An error of a tenth in the images' term would move that by 1.4 points.", "Band gap in the tuned hybrid, with spin–orbit coupling: 2.98 eV, indirect, from L to Γ. The least direct gap is 3.06 eV, at Γ. Without the coupling the band gap is 2.99 eV."]}, "run_times": {"this_calculation": ["Our DFT code, r²SCAN DFPT permittivity and Born charges with their ground state (14 atoms, 4×4×4 k-mesh, further k-points of its own for the field's response): 53 s on 4 vCPUs (Intel Xeon Platinum 8259CL).", "pydefect, image-charge correction: 2 s on 4 vCPUs (AMD EPYC).", "Our DFT code, PBE-based global hybrid single point (14 atoms, 4×4×4 k-mesh): 11 s on 16 vCPUs (AMD EPYC).", "Our DFT code, range-separated hybrid single point (14 atoms, 4×4×4 k-mesh): 11 s on 16 vCPUs (AMD EPYC).", "Our DFT code, r²SCAN+SOC single point with band energies (14 atoms, 3×3×3 k-mesh, with a search for the band edges over many further k-points): 5 s on 16 vCPUs (AMD EPYC).", "Our DFT code, PBE-based global hybrid+SOC single point (14 atoms, 4×4×4 k-mesh): 80 s on 16 vCPUs (AMD EPYC)."]}}